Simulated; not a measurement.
{"formula": "Nb14RhGa", "space_group": "Cmmm", "property": "Bader charges", "method": {"name": "r²SCAN, with Bader's analysis of the density", "program": "our DFT code", "known_error": "In our tests on over 100 crystals, our DFT code's and VASP's mean charges of an element differed by 0.01 e in the median, and by about 0.3 e at most, in perchlorates, where our DFT code's match a calculation with all the electrons."}, "notes": ["Sites are numbered by element in the order of the structure's list, and are given only where an element's atoms differ by 0.05 e or more.", "A Bader charge is not an oxidation state: in a salt it's usually smaller, and in an alloy it also counts how the atoms share the space.", "Our own script averages the atoms' charges, and gives any maximum of the density on a bond between two like atoms of a non-metal or metalloid to those atoms.", "Electrons between the atoms, as in an electride, count as an atom's unless the density has a maximum there."], "structure": {"cell": {"a": 6.693, "b": 9.161, "c": 9.147}, "sites": [["Nb", "2a", 0, 0, 0], ["Nb", "2b", 0.5, 0, 0], ["Nb", "4e", 0.25, 0.25, 0], ["Nb", "4f", 0.25, 0.25, 0.5], ["Nb", "8n", 0, 0.2451, 0.2577], ["Nb", "8o", 0.2578, 0, 0.2545], ["Rh", "2c", 0.5, 0, 0.5], ["Ga", "2d", 0, 0, 0.5]], "relaxed_in": "r²SCAN", "starting_structure": "a calculated one from the Alexandria database"}, "values": {"mean_charges_e": {"Nb": 0.16, "Rh": -1.46, "Ga": -0.79}, "charges_of_unlike_sites_e": {"Nb1": 0.03, "Nb2": -0.05, "Nb3": 0.07, "Nb4": 0.42, "Nb5": 0.08, "Nb6": 0.24}, "mean_basin_volumes_Å3": {"Nb": 17.3, "Rh": 20.5, "Ga": 17.7}}, "ground_state": {"method": "r²SCAN", "program": "our DFT code", "energy_above_hull_meV_per_atom": 43, "magnetic_order": "none"}, "run_times": {"this_property": ["Our DFT code, r²SCAN single point with Bader charges (16 atoms, 768 k-points): 25 s on 16 vCPUs (AMD EPYC)."]}}